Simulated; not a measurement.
{"formula": "Sr3W2O9", "space_group": "R-3c", "property": "orbital make-up of the electronic states", "method": {"name": "r²SCAN, with Löwdin's projections of the states", "program": "our DFT code", "known_error": "In our tests on 61 crystals, our DFT code and VASP agreed within 0.05 eV on a centre and 1 point on a share nine times in ten, but another choice of orbitals often changes a share by 10 to 60% of itself, and typically moves a centre by 0.1 eV, or by 0.3 for an early metal's d and 0.7 for a metal's p."}, "notes": ["Our DFT code projects the states on free atoms' orbitals, made orthogonal by Löwdin's method, and our own script averages over energy, so counts and shares are approximate.", "A shell's centre is the mean energy of the middle 80% of its filled states, over all its element's atoms, and its marks are the means around their 10% and 90% points. Its count includes its share of the bonds, so a formally empty shell has one too.", "What a shell has below the lowest energy that is counted, as in the 2s bands of N, O and F, is left out, so its count can be short.", "Energies are from the valence-band top, and states are counted down to −12 eV. A shell may have gaps between its marks, so its centre is a mean and needn't be a level. Weight in a distant band can pull a mark far out, and the centre too.", "The shares of the highest filled and the lowest empty state are means over any states that are degenerate with them. Those within 0.3 eV can differ, since a flatter band nearby can outweigh that state.", "The rest of the states lies in shells that aren't named, such as most elements' outer s, or in no orbital, as between the atoms. Most metals' empty p shells aren't projected on, so their neighbours' counts and shares take in part of that weight.", "The empty d shell of Sr is projected on for the shares, and not for the counts.", "The d shell of Sr is wide enough to take in part of the neighbours' states, so its weight in the filled states can be too high.", "These states are calculated without spin–orbit coupling, which would split W 5d.", "The remaining notes are on the crystal's structure and ground state.", "In a wide-gap oxide of Ti, V, Nb, Ta, Mo or W, the gap in r²SCAN is typically 0 to 15% below the measured edge of absorption, by our tests."], "structure": {"cell": {"a": 9.769, "c": 13.559}, "sites": [["Sr", "18e", 0.3253, 0, 0.25], ["W", "12c", 0, 0, 0.1424], ["O", "18e", 0.8493, 0, 0.25], ["O", "36f", 0.005, 0.1706, 0.4132]], "relaxed_in": "r²SCAN", "starting_structure": "a calculated one from the Materials Project"}, "values": {"filled_shells": {"W 5d": {"electrons_per_atom": 3.1, "centre_eV": -4.27, "lower_mark_eV": -5.0, "upper_mark_eV": -2.8}, "O 2p": {"electrons_per_atom": 5.0, "centre_eV": -2.28, "lower_mark_eV": -4.7, "upper_mark_eV": -0.5}}, "shares_within_0.3_eV_of_the_valence_band_top_percent": {"O 2p": 96, "Sr 4d": 2, "the rest": 1}, "shares_within_0.3_eV_of_the_conduction_band_bottom_percent": {"W 5d": 61, "O 2p": 28, "Sr 4d": 6, "the rest": 4}, "shares_of_the_highest_filled_state_percent": {"O 2p": 98, "Sr 4d": 1, "the rest": 1}, "shares_of_the_lowest_empty_state_percent": {"W 5d": 58, "O 2p": 29, "Sr 4d": 9, "the rest": 5}}, "ground_state": {"method": "r²SCAN", "program": "our DFT code", "energy_above_hull_meV_per_atom": 68, "magnetic_order": "none"}, "run_times": {"this_property": ["Our DFT code, r²SCAN single point with density of states, 2 runs (28 atoms, 4×4×4 k-mesh, 8×8×8 k-mesh for the density of states): 31 to 35 s each on 16 vCPUs (AMD EPYC).", "Of these, the runs added for the analysis of the shells (methods run: r²SCAN) used 9.3 vCPU-minutes.", "Of these, the runs added for the analysis of the band edges (methods run: r²SCAN) used 8.3 vCPU-minutes.", "A calculation may also rest on runs that weren't added for it."]}}